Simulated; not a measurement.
{"film": "amorphous In–Ga–Zn oxide (In:Ga:Zn = 2:1:3)", "defect": "one added H", "series": "Added H atoms in amorphous In–Ga–Zn oxide (In:Ga:Zn = 2:1:3), from site to site", "method": "Plane-wave PAW DFT in our DFT code, at the one k-point (¼, ¼, ¼) and at the film's own fixed lattice. r²SCAN found the structures, with the middle of a smooth cutoff at 330 eV in the searches and then at 540 eV. HSE06, DD-PBE0 and HISS are single points at those structures, at 510 eV. DD-PBE0 has 1/ε∞ = 0.26 of exact exchange, by the film's calculated ε∞, and HISS is a double range-separated hybrid. An even number of electrons was relaxed without spin, and then tested for a lower magnetic state in r²SCAN, but in the hybrids only at saddles with a narrow gap. \"HSE06, relaxed\" is no single point, but has each structure converged again in HSE06. At each charge DFT relaxed starting structures about the site, and for a full shell that stayed there a learned potential proposed more. The lowest form at the site was taken, which needn't be the lowest in the cell. Where hops were searched, it then settled, step by step, into any lower minimum that it reaches with its electrons kept, either over less than 0.2 eV or, if that minimum is no hop away, by a way no higher than its lowest hop. Values are for the settled form unless they say otherwise. H was searched throughout one sphere, of radius 3.5 Å about an O, so its forms lie at different places. At +1 it's a hydroxyl. At −1 it was searched as H⁻ on metal, and separately as a hydroxyl beside two electrons that metals trap within 4.2 Å of the H, and a level takes the lower of those in each method unless it says otherwise. That second search mostly began by drawing two metals together as the O between them made way. It had no learned potential, hops or settling, so how fast its form arises is unknown, and charge 0 wasn't started from it. A formation energy has the Fermi level at the conduction edge, counts O from ½O₂ and H from ½H₂ at rest, and has Kumagai and Oba's correction for a charge's images. A level (q/q′) is the Fermi level at which those charges tie. Levels are counted from the same method's conduction edge in the perfect cell, with its atoms at rest, so a negative one is in the gap and a positive one in the band. That edge is at Γ, from a 2×2×2 mesh. Electrons that spread over more than a quarter of the atoms are the band's, and give no value. Atoms' shares and charges, lengths and harmonic wavenumbers are r²SCAN's. A free energy adds the ideal gas and three modes for each atom that comes or goes, and no other change in the film's vibrations or edges. To see whether the glass itself had relaxed, each full shell's form was undone, with any missing O put back in the best of up to 25 holes. A form one hop away wasn't, and may include such a gain. It's the end of one of the lowest few hops, and others may end lower. In, Ga and Zn count as bonded to O within 2.65, 2.35 and 2.5 Å, and to H within 2.45, 2.2 and 2.25. A bond to O is broken or made if it passes that by 0.15 Å on both sides. Coordinates are in Å from the O, the vacant site, the H or the middle of two H.", "film's_making": "The film is modelled by 7 cubic, periodic and stoichiometric cells of 162 atoms, with no surface and no hydrogen of their own. A learned potential cooled each from a melt, at 10 K/ps from 1,900 to 700 K, at no pressure. 3 more of this film's cells were dropped for beginning to crystallise. r²SCAN relaxed the cells to zero pressure, though a cube keeps a shear stress of about 1 GPa, and aged them: it put a vacancy (neutral, and +2) or a proton at each O, or a hydride beside each metal atom, relaxed, undid that and relaxed again, and kept any form that was over 0.04 eV lower with no O–O or metal–metal bond. A wider search can still find lower ones. A sputtered or ALD film isn't made so, and its structure may differ.", "known_errors": "At 34 sites r²SCAN's search was repeated with twice the effort and another seed. Of their 60 forms, 49 kept their energy within 0.05 eV. Seven came out lower, by up to 0.4 eV (about 30% of r²SCAN's gap), and four higher, by up to 0.75. Forms in five compositions were relaxed again in cells eight times as large, in r²SCAN at the lower cutoff and with no new search. Some bare vacancies then gave their electrons to the band, and fell by 0.4 to 1.5 eV (30% of r²SCAN's gap or more), so the small cell can hold forms that a film wouldn't. They were all three neutral ones whose filled level lay within 0.3 eV of the conduction edge, three of 13 from there to 0.7, and seven of nine at +1 within 0.6, but none of 13 deeper forms. With electrons kept at the defect, 39 levels moved by 0.05 eV (root mean square; 4% of that gap), and 81 formation energies by 0.06, but 20 others, in which more than five atoms move over 0.5 Å, by 0.18 (15%). At the same structures, 16 r²SCAN levels differed in VASP by 0.04 eV, and 40 formation energies by 0.07 (root mean squares; 3 and 5% of the gap). From each method's conduction edge, 29 levels lay on average 0.57 eV higher in r²SCAN than in the RPA with G₀W₀'s edge, and 0.40 higher in HSE06 (19 and 14% of G₀W₀'s gap). DD-PBE0's and HISS's differed from the RPA's by 2 and 5% of it (root mean squares), though their gaps are 17% wider. Those tests were made before the hydroxyl was searched at −1. With about twice the starts its energy stayed within 0.05 eV at 17 of 24 sites, fell at six, by up to 0.3 eV (about 25% of r²SCAN's gap), and rose at one, by 0.4. A site then also starts from the whole cell's other minima, which lowered about one in eight, by a median of 0.3 eV and up to 1.2. Others may be missed by as much. In cells eight times as large, 20 forms with two electrons trapped beside one H were relaxed again too. Five of the nine whose filled level lay over r²SCAN's conduction edge or within 0.3 eV of it gave them to the band, but none of 11 deeper ones. With their electrons kept, their levels moved by 0.05 eV (root mean square; 3% of r²SCAN's gap). With the hydroxyl, 13 r²SCAN levels differed in VASP by 0.02 eV (2% of the gap), and 11 lay on average 0.57 eV over the RPA's, HSE06's 0.36 over, DD-PBE0's 0.04 under and HISS's 0.06 over (19, 12, 1 and 2% of G₀W₀'s gap). The correction for images puts its whole charge at the H, which by a model of two point charges lowers its level by about 0.02 eV.", "lab_check": "We found no measured thermodynamic level or formation energy of this defect in an amorphous film, so those and their trends with composition are unchecked. r²SCAN and HSE06 make H a shallow donor in crystalline ZnO, In₂O₃ and β-Ga₂O₃, as H or muonium is observed to be, while DD-PBE0 and HISS put its (+1/−1) level 0.3 eV under β-Ga₂O₃'s conduction edge. In dense amorphous InGaZnO₄ each method makes the lowest H⁺ stabler than the lowest H⁻ up to the conduction edge, in all eight cells, and in HSE06 no neutral atom was stable at any of 58 sites, as measured carriers and muons imply. A hydroxyl beside two trapped electrons, which was searched after that check, is stabler than the cell's lowest H⁺ at the edge in one of them in DD-PBE0 and HISS, and in none in r²SCAN or HSE06. With no bar set, H⁻'s filled level there (at the 50 or so sites where it stood out from the valence band) was on average 27% shallower in HSE06 than a measured state that grows with H but may be OH's, and 3 to 6% deeper in HISS and DD-PBE0. Five of hydrogen's harmonic wavenumbers in crystalline ZnO and In₂O₃ were 5.3% from measured ones in r²SCAN (root mean square, with the stretches' anharmonicity taken out), which just misses our bar of 5%. HSE06's gap of amorphous InGaZnO₄ is 21% under measured ones, and DD-PBE0's and HISS's are 8 to 9% over.", "cell": {"atoms": "In24 Ga12 Zn36 O90", "side_Å": 12.69, "film's_density_g/cm³": 6.06}, "site": "cell 3, site 151, an O that was chosen at random, apart from its cell's others", "cell's_gap_eV": {"r²SCAN": 1.1, "HSE06": 2.27, "DD-PBE0": 3.06, "HISS": 3.16, "HSE06, relaxed": 2.33}, "calculated_static_permittivity_in_the_correction": 14.4, "charges": [{"charge": "+1", "starting_structures": "56, of which 16 went to another place or bonding", "hydrogen_is": "a hydroxyl", "hydrogen": [{"nearest_O_Å": 0.987, "next_O_Å": 1.84, "between_those_O_Å": 2.82, "nearest_O's_metals": "Ga at 2.02 Å (6 O), Zn at 2.08 Å (4 O)", "Bader_charge_e": 0.59}], "from_the_chosen_site_Å": 2.77, "film's_change": {"furthest_move": "Ga by 0.48 Å", "bonds_made": "1 Ga–O"}, "atoms_within_3.5_Å_xyz": "H 0.00 0.00 0.00; O -0.60 0.01 0.78; O 0.88 -0.13 -1.61; Zn -0.91 2.06 0.65; Ga -1.09 -2.24 0.27; Ga 0.42 0.20 2.52; O 0.70 -2.53 0.26; In 2.29 -1.23 -0.51; O -1.98 -1.43 -1.09; O 2.35 0.14 1.35; O -0.14 2.60 -1.16; In -0.88 -0.65 -2.67; O 0.41 2.06 2.07; Zn 1.40 1.65 -2.17; Zn -3.28 -0.20 -0.45", "H's_wavenumbers_cm⁻¹": [3288, 1095, 997], "formation_energy_eV": {"r²SCAN": -1.04, "HSE06": -0.86, "DD-PBE0": -0.52, "HISS": -0.52, "HSE06, relaxed": -0.81}, "of_which_the_images'_correction_in_r²SCAN_eV": 0.11, "to_add_for_a_free_energy_eV": {"for its H, against 0.05 bar of H₂": {"100 °C": 0.45, "250 °C": 0.58}}}, {"charge": "0", "searched_without": "any start from the hydroxyl beside trapped electrons, which with one electron may be a form too, and the lowest", "starting_structures": "2, of which 1 trapped their charge elsewhere in the film and 1 gave electrons to the conduction band", "no_form": "r²SCAN found none here, and the hybrids weren't tried."}, {"charge": "−1", "searched_as": "H⁻ on metal", "starting_structures": "45, of which 5 went to another place or bonding and 13 gave electrons to the conduction band", "hydrogen_is": "H on metal", "hydrogen": [{"nearest_O_Å": 2.39, "its_metals": "Zn at 1.61 Å (3 O), In at 1.85 Å (5 O)", "Bader_charge_e": -0.41}], "from_the_chosen_site_Å": 2.93, "film's_change": {"furthest_move": "O by 1.06 Å", "move_over_0.5_Å": "1 O and 1 Zn", "bonds_broken": "1 Zn–O", "bonds_made": "4 Zn–O"}, "atoms_within_3.5_Å_xyz": "H 0.00 0.00 0.00; Zn 1.46 0.42 -0.53; In -0.95 -0.44 1.53; O -1.21 -0.23 -2.05; O 1.13 -1.25 2.06; O 1.04 2.15 -1.38; O -2.10 -2.07 0.42; O -0.62 1.35 2.61; O -2.87 0.54 0.72; In -0.68 1.67 -2.47; O 2.36 -0.54 -2.03; O 3.13 0.64 0.54; In -3.04 -0.74 -1.10", "H's_wavenumbers_cm⁻¹": [1783, 884, 408], "highest_filled_Kohn–Sham_level_with_over_8%_on_H,_where_near_or_over_the_valence_edge_eV": {"HSE06": -1.99, "DD-PBE0": -2.77, "HISS": -2.84, "HSE06, relaxed": -2.02}, "formation_energy_eV": {"r²SCAN": 1.02, "HSE06": 0.85, "DD-PBE0": 0.5, "HISS": 0.44, "HSE06, relaxed": 0.82}, "of_which_the_images'_correction_in_r²SCAN_eV": 0.09, "a_lower_form_one_hop_away": {"hop": "H moves among the metals", "barrier_in_r²SCAN_eV": 0.5, "formation_energy_eV": {"r²SCAN": 0.73, "HSE06": 0.65, "DD-PBE0": 0.3, "HISS": 0.32, "HSE06, relaxed": 0.63}}, "to_add_for_a_free_energy_eV": {"for its H, against 0.05 bar of H₂": {"100 °C": 0.3}}}, {"charge": "−1", "searched_as": "a hydroxyl beside two trapped electrons", "starting_structures": "96, of which 59 gave electrons to the conduction band, 5 trapped their charge elsewhere in the film and 10 went to another place or bonding", "hydrogen_is": "a hydroxyl", "hydrogen": [{"nearest_O_Å": 0.972, "next_O_Å": 2.18, "between_those_O_Å": 3.15, "nearest_O's_metals": "Zn at 2.07 Å (4 O), In at 2.18 Å (6 O), In at 2.38 Å (5 O)", "Bader_charge_e": 0.56}], "trapped_electrons": {"of_the_highest_filled_level": "In with 5 O has 17% (and gains 0.54 e), Zn with 3 O has 16% (and gains 0.38 e)", "closest_of_those_metals": "In–Zn at 2.77 Å, against 3.29 in the perfect film"}, "from_the_chosen_site_Å": 3.05, "film's_change": {"furthest_move": "O by 1.13 Å", "move_over_0.5_Å": "1 O and 1 Zn", "bonds_broken": "1 Zn–O", "bonds_made": "4 Zn–O"}, "atoms_within_3.5_Å_xyz": "H 0.00 0.00 0.00; O 0.02 -0.71 0.67; O -0.39 1.62 -1.42; Zn -1.57 -0.27 1.92; In 1.82 -0.11 1.74; Zn -0.69 2.41 0.44; O -2.14 1.23 0.79; O 0.63 1.88 1.72; Zn 1.49 1.23 -1.80; O 2.42 1.12 -0.10; In -0.23 -2.64 -0.70; In -2.34 0.50 -1.35; O -2.36 -1.59 -1.25", "H's_wavenumbers_cm⁻¹": [3604, 929, 816], "trapped_electrons'_Kohn–Sham_level_eV": {"r²SCAN": 0.2, "HSE06": -0.22, "DD-PBE0": -0.9, "HISS": -0.54, "HSE06, relaxed": -0.53}, "formation_energy_eV": {"r²SCAN": 0.86, "HSE06": 0.69, "DD-PBE0": 0.37, "HISS": 0.53, "HSE06, relaxed": 0.64}, "of_which_the_images'_correction_in_r²SCAN_eV": 0.08, "to_add_for_a_free_energy_eV": {"for its H, against 0.05 bar of H₂": {"100 °C": 0.45}}, "relaxed_at_+1,_in_r²SCAN_at_the_lower_cutoff": {"over_the_form_given_at_+1_eV": 0.14, "film's_furthest_atom_from_its_first_place_Å": 0.18}}], "level_(+1/−1)_from_the_conduction_edge_eV": {"r²SCAN": 0.95, "HSE06": 0.77, "DD-PBE0": 0.44, "HISS": 0.48, "HSE06, relaxed": 0.72}, "that_level_with_each_form_at_−1_eV": {"searched as H⁻ on metal": {"r²SCAN": 1.03, "HSE06": 0.85, "DD-PBE0": 0.51, "HISS": 0.48, "HSE06, relaxed": 0.82}, "searched as a hydroxyl beside two trapped electrons": {"r²SCAN": 0.95, "HSE06": 0.77, "DD-PBE0": 0.44, "HISS": 0.53, "HSE06, relaxed": 0.72}}, "that_level_with_the_lower_forms_one_hop_away_eV": {"r²SCAN": 0.89, "HSE06": 0.75, "DD-PBE0": 0.41, "HISS": 0.42, "HSE06, relaxed": 0.72}, "stable_charge_at_the_conduction_edge,_before_any_hop": {"r²SCAN": "+1", "HSE06": "+1", "DD-PBE0": "+1", "HISS": "+1", "HSE06, relaxed": "+1"}, "those_methods_agree_on_it": true, "notes": ["In the second form at −1, in r²SCAN and HSE06, the highest filled level lies over the conduction edge or within 0.3 eV of it, so in a larger cell the band may take its electrons."], "note_on_the_runs": "A run of rough relaxations has up to four, with the time of all and the steps of the longest.", "run_times": ["rough r²SCAN relaxations of a search, in our DFT code, 58 runs (162 to 163 atoms): 70 to 1,818 s each on 4 vCPUs (AMD EPYC, Intel Xeon).", "relaxations with a learned potential, and not DFT, 2 runs (163 atoms): 7 to 9 s each on one shared H100.", "r²SCAN relaxation and single point, in our DFT code, 4 runs (162 to 163 atoms): 152 to 1,333 s each on 8 vCPUs (AMD EPYC, Intel Xeon).", "single points in HSE06, DD-PBE0, HISS, with the search for lower states, in our DFT code, 4 runs (162 to 163 atoms): 40 to 67 s each on one H100.", "HSE06 relaxation and single point, in our DFT code, 4 runs (162 to 163 atoms): 28 to 42 s each on one H100.", "r²SCAN force constants by finite differences, in our DFT code, 3 runs (163 atoms): 449 to 1,055 s each on 8 vCPUs (AMD EPYC, Intel Xeon).", "the molecule H₂ in each method, in our DFT code (2 atoms): 46 s on one H200.", "single points in r²SCAN, HSE06, DD-PBE0, HISS, with the search for lower states, in our DFT code (162 atoms): 111 s on one H100.", "single points in HSE06, with the search for lower states, in our DFT code (162 atoms): 37 s on one H100."]}